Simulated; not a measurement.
{"formula": "Ca2Ni4ZnAs3", "space_group": "P-4m2", "property": "plasma frequency and Fermi velocity", "method": {"name": "r²SCAN", "program": "The DFT code and BoltzTraP2 26.3.1", "known_error": "In our tests on 28 metals, its plasma frequencies missed the measured ones by 13% in the median and were mostly too high, most of all in the magnets Fe and FeSn, at 1.7 and 2.6 times the measured."}, "notes": ["BoltzTraP2 interpolated the bands from 840 irreducible k-points. The sums over the Fermi surface are at 300 K, without spin–orbit coupling. The plasma frequency is Drude's, unscreened. All electrons are taken to have one mean free path λ, which isn't calculated. Correlations that make electrons heavier are left out."], "structure": {"cell": {"a": 4.056, "c": 9.653}, "sites": [["Ca", "2g", 0, 0.5, 0.2467], ["Ni", "1a", 0, 0, 0], ["Ni", "1b", 0.5, 0.5, 0], ["Ni", "2g", 0, 0.5, 0.628], ["Zn", "1c", 0.5, 0.5, 0.5], ["As", "1d", 0, 0, 0.5], ["As", "2g", 0, 0.5, 0.8682]], "relaxed_in": "r²SCAN", "starting_structure": "a calculated one from the Alexandria database"}, "values": {"plasma_frequency_eV": 4.0, "rms_fermi_velocity_1e5_m_per_s": 4.15, "resistivity_times_mean_free_path_1e-16_ohm_m2": 13.5, "lowest_plasma_frequency_eV": 3.32, "highest_plasma_frequency_eV": 4.29, "resistivity_times_mean_free_path_along_best_axis_1e-16_ohm_m2": 11.5, "resistivity_times_mean_free_path_along_worst_axis_1e-16_ohm_m2": 20.9}, "ground_state": {"method": "r²SCAN", "program": "dft", "energy_above_hull_meV_per_atom": 30, "magnetic_order": "none"}, "notes_on_the_results": {"notes": ["The plasma frequency is 4.29 eV in the ab plane and 3.32 along c, with a root mean square of 4.00. On their own k-mesh, these sums have 0.56 states per eV and atom at the Fermi level.", "The resistivity times λ is 11.5 × 10⁻¹⁶ Ω m² in the ab plane and 20.9 along c, with a harmonic mean of 13.5."]}, "run_times": {"this_property": ["r²SCAN single point with band energies (10 atoms, 294 k-points, bands at 60 k-points): 27 s on 4 vCPUs (AMD EPYC).", "r²SCAN single point with band energies, 6 runs (10 atoms, 294 k-points): from 14 s (bands at 135 k-points) to 51 s (bands at 320 k-points) on 16 vCPUs, summing to 2.7 min.", "BoltzTraP2, band interpolation and Boltzmann transport, 4 runs (10 atoms, 7 bands): from 4 s (60 irreducible k-points) to 7 s (840 irreducible k-points) on 4 vCPUs (Intel Xeon), summing to 19 s.", "Together these used 47 vCPU-minutes."]}}